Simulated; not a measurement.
{"formula": "Ru2NbIn", "space_group": "P4/mmm", "property": "electric field gradients and quadrupole couplings", "method": {"name": "r²SCAN", "program": "dft", "known_error": "In our tests on 74 crystals, 83 quadrupole couplings of various elements lay typically 10% from the measured ones, and within 25% four times in five, though small ones can be far off."}, "notes": ["The gradients are for atoms at rest. Vzz is the tensor's principal value of largest size. A coupling is the size of eQVzz/h, for the isotope's tabulated quadrupole moment Q (Stone, IAEA, INDC(NDS)-0833, 2021).", "Spin–orbit coupling is left out, which can move the gradients at and beside In. In our tests it moved some heavy elements' by next to nothing, and Bi's in Bi₂Se₃ by over half."], "caution": "Some of these results are doubtful; see the notes after them.", "values": {"sites": {"Ru": {"Vzz_1e21_V_per_m2": -4.43, "asymmetry": 0.0, "isotope": "101Ru", "quadrupole_coupling_size_MHz": 49.3, "highest_NQR_line_MHz": 14.8}, "Nb": {"Vzz_1e21_V_per_m2": 3.92, "asymmetry": 0.0, "isotope": "93Nb", "quadrupole_coupling_size_MHz": 30.4, "highest_NQR_line_MHz": 5.06}, "In": {"Vzz_1e21_V_per_m2": -4.76, "asymmetry": 0.0, "Vzz_axis": "along c", "isotope": "115In", "quadrupole_coupling_size_MHz": 88.9, "highest_NQR_line_MHz": 14.8}}}, "structure": {"cell": {"a": 3.192, "c": 6.336}, "sites": [["Ru", "2g", 0, 0, 0.2335], ["Nb", "1c", 0.5, 0.5, 0], ["In", "1d", 0.5, 0.5, 0.5]], "relaxed_in": "r²SCAN", "starting_structure": "a calculated one from the Open Quantum Materials Database"}, "ground_state": {"method": "r²SCAN", "program": "dft", "energy_above_hull_meV_per_atom": 38, "magnetic_order": "none"}, "notes_on_the_results": {"notes": ["By Löwdin's projections, In's p orbital along the axis of Vzz holds 0.83 electrons, and the two across it 0.72 each on average. These counts move charge from anions to cations, so they compare only between sites with like neighbours, and to about 0.03 electron. In our tests an imbalance of under 0.2 electron followed the gradient poorly.", "At Ru and Nb, a coarser mesh of k-points may change the gradient by up to a quarter, or by 0.04 × 10²¹ V/m² where it is small.", "The remaining notes are on the crystal's structure and ground state.", "The crystal lies 38 meV per atom above another structure of this formula, one from the Materials Project in space group Fm-3m."]}, "run_times": {"this_property": ["r²SCAN single point with electric field gradients (4 atoms, 15,000 k-points): 19 s on 16 vCPUs (Intel Xeon).", "r²SCAN single point with electric field gradients (4 atoms, 5,832 k-points): 20 s on 4 vCPUs (Intel Xeon).", "r²SCAN single point (4 atoms, 3,150 k-points): 22 s on 4 vCPUs (Intel Xeon).", "Together these used 7.9 vCPU-minutes."]}}